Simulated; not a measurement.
{"material": "amorphous ScTaO₄ on GaAs", "family": "amorphous insulators on silicon, germanium and other cubic channels", "design": {"channel": "GaAs", "host": "Sc", "guest": "Ta", "share": 0.5, "nitrogen": 0}, "what": "one cell of amorphous ScTaO₄", "formula": "Sc17Ta17O68", "method": "Quenched from the melt with the learned potential PET-MAD, which also gave the vibrations, and relaxed with its cell in r²SCAN (our DFT code). The gap with vibrations is from one snapshot, so its difference from the gap at rest is noisy. A gap is at Γ. It passes over one filled level for every 20 anions, and up to as many empty ones that are spread over fewer than ten atoms. The optical permittivity is from r²SCAN in VASP.", "check_against_measurements": {"summary": "This method failed its check, against internal photoemission from one group on 12 channels and photoemission from seven groups on silicon. Between channels, a change in the insulator's conduction edge over the channel's valence edge was 0.68 eV off (root mean square), where 0.5 was allowed and predicting no change gives 0.70. A change of insulator was 0.69 eV off for electrons, against 0.64, and 0.87 for holes, against 0.92. Without silica, both were about twice as far off as predicting no change. Against internal photoemission, the conduction edges of insulators other than silica lay 0.5 eV too low on silicon, on average, and 0.5 eV too high on germanium. Barriers for holes were 0.7 eV too high on average, and Al₂O₃'s and HfO₂'s on silicon 0.9 to 2.3 eV too high. Nine of the alloy channels weren't compared, SiGe among them. The channel's gap, which the barrier for electrons subtracts, is unchecked, as are the density, the permittivity and the bonds.", "properties": {}}, "caveats": ["By our own rule, a cell is partly crystallised if its cations' strongest Bragg peak is over half a perfect crystal's. Glassy ones have 0.15 to 0.4 of it, and some lie between.", "The hybrid's gaps of these glasses can miss those of real films by about 2 eV either way. Silica's is 9.9 eV against a measured 8.9 (Afanas'ev and Stesmans, 2000)."], "quench_ps": 15.0, "partly_crystallised": false, "density_g_cm3": 5.784, "optical_permittivity_zz": 4.017, "gap_ev": {"r2scan": 3.942, "hse06": 5.018, "dielectric_dependent_pbe0": 5.778, "dielectric_dependent_pbe0_with_vibrations": 5.539}, "cations": {"Sc": {"anions_around": 5.824, "median_bond_angstrom": 2.109}, "Ta": {"anions_around": 5.882, "median_bond_angstrom": 1.977}}, "largest_force_left_ev_angstrom": 0.028, "structure_from_learned_potential": {"lattice_angstrom": [[11.237, 0.0, 0.0], [0.0, 11.237, 0.0], [0.0, 0.0, 11.237]], "sites_fractional": [["O", 0.0518, 0.3408, 0.6569], ["O", 0.1501, 0.8208, 0.9005], ["O", 0.1046, 0.3876, 0.287], ["O", 0.5081, 0.8676, 0.3826], ["Ta", 0.134, 0.1677, 0.9467], ["Ta", 0.7427, 0.7434, 0.1851], ["O", 0.7865, 0.3096, 0.6738], ["Ta", 0.6614, 0.0474, 0.0218], ["O", 0.5604, 0.7081, 0.8153], ["O", 0.0399, 0.7137, 0.5088], ["Sc", 0.2487, 0.886, 0.0377], ["O", 0.253, 0.2828, 0.8834], ["Ta", 0.9466, 0.0627, 0.431], ["O", 0.8644, 0.1003, 0.5805], ["O", 0.1734, 0.8758, 0.3917], ["Sc", 0.387, 0.3041, 0.6553], ["Sc", 0.0498, 0.7941, 0.2928], ["Ta", 0.2335, 0.0849, 0.6132], ["O", 0.6482, 0.4854, 0.7084], ["Sc", 0.5649, 0.6979, 0.3984], ["O", 0.6768, 0.6728, 0.0224], ["Ta", 0.6655, 0.503, 0.0788], ["O", 0.334, 0.9972, 0.5057], ["Sc", 0.5168, 0.4141, 0.3745], ["O", 0.0899, 0.0608, 0.5121], ["O", 0.5078, 0.6609, 0.5756], ["O", 0.442, 0.4166, 0.5303], ["O", 0.7335, 0.7493, 0.3539], ["O", 0.7045, 0.4118, 0.9457], ["O", 0.4134, 0.2408, 0.0569], ["O", 0.9812, 0.2362, 0.4087], ["O", 0.8955, 0.8116, 0.1725], ["O", 0.1278, 0.6361, 0.2723], ["Sc", 0.076, 0.3675, 0.4829], ["O", 0.6611, 0.8863, 0.1101], ["O", 0.1215, 0.218, 0.0997], ["O", 0.4962, 0.5247, 0.0481], ["O", 0.4974, 0.9875, 0.9702], ["O", 0.4037, 0.5647, 0.3249], ["O", 0.6305, 0.1763, 0.8982], ["Ta", 0.4227, 0.1973, 0.2211], ["Ta", 0.7048, 0.2347, 0.2787], ["Sc", 0.6991, 0.1705, 0.5525], ["Sc", 0.3619, 0.4094, 0.9862], ["O", 0.7985, 0.6126, 0.6089], ["O", 0.8769, 0.0631, 0.8035], ["O", 0.0238, 0.2905, 0.8755], ["Ta", 0.3516, 0.9041, 0.3622], ["O", 0.7865, 0.5743, 0.1778], ["Sc", 0.418, 0.1342, 0.899], ["Ta", 0.6331, 0.6592, 0.6803], ["O", 0.9148, 0.4538, 0.4849], ["O", 0.6989, 0.9175, 0.8819], ["O", 0.3895, 0.7477, 0.0078], ["O", 0.5686, 0.255, 0.6594], ["O", 0.834, 0.2861, 0.1945], ["O", 0.6186, 0.3923, 0.2087], ["O", 0.6037, 0.1411, 0.1601], ["Ta", 0.1365, 0.4096, 0.7935], ["Sc", 0.003, 0.2504, 0.231], ["O", 0.2076, 0.4994, 0.4616], ["O", 0.9238, 0.8938, 0.4163], ["O", 0.3253, 0.742, 0.4657], ["Sc", 0.9624, 0.972, 0.1121], ["O", 0.3516, 0.0492, 0.2558], ["O", 0.4733, 0.3556, 0.8394], ["O", 0.3599, 0.1266, 0.7249], ["O", 0.2888, 0.5289, 0.1292], ["Sc", 0.1901, 0.6629, 0.8354], ["Ta", 0.1826, 0.7869, 0.5477], ["O", 0.1113, 0.1091, 0.7506], ["O", 0.9176, 0.8628, 0.6925], ["O", 0.6507, 0.0378, 0.6557], ["O", 0.0573, 0.5536, 0.7918], ["O", 0.2427, 0.5103, 0.907], ["O", 0.2451, 0.6785, 0.6683], ["Ta", 0.7667, 0.4528, 0.5467], ["O", 0.1748, 0.9082, 0.6645], ["O", 0.7619, 0.1083, 0.374], ["Sc", 0.0469, 0.9419, 0.7958], ["O", 0.2705, 0.4379, 0.6888], ["Ta", 0.2209, 0.504, 0.292], ["O", 0.5625, 0.6811, 0.2142], ["O", 0.2463, 0.2367, 0.5487], ["O", 0.6495, 0.5319, 0.4435], ["O", 0.1174, 0.8824, 0.1509], ["O", 0.3349, 0.7953, 0.2181], ["Ta", 0.7674, 0.9555, 0.7344], ["Sc", 0.3435, 0.5634, 0.5603], ["Ta", 0.4064, 0.6536, 0.1519], ["Sc", 0.9443, 0.2087, 0.7203], ["O", 0.9824, 0.0693, 0.2578], ["Sc", 0.5648, 0.8065, 0.9611], ["O", 0.0388, 0.0257, 0.9602], ["O", 0.7066, 0.8101, 0.6366], ["O", 0.3457, 0.3325, 0.2742], ["O", 0.7067, 0.3213, 0.4364], ["O", 0.5302, 0.2228, 0.3522], ["Sc", 0.8694, 0.7693, 0.5405], ["O", 0.818, 0.0662, 0.0566], ["Ta", 0.6331, 0.3271, 0.7987], ["O", 0.2687, 0.0543, 0.9627]]}, "structure_after_r2scan": {"lattice_angstrom": [[11.405, -0.089, -0.302], [-0.089, 11.067, 0.131], [-0.302, 0.131, 11.221]], "sites_fractional": [["O", 0.0434, 0.3148, 0.6691], ["O", 0.1539, 0.8034, 0.8918], ["O", 0.1242, 0.3727, 0.2005], ["O", 0.4979, 0.8829, 0.3957], ["Ta", 0.1251, 0.1406, 0.9463], ["Ta", 0.7504, 0.7532, 0.1898], ["O", 0.7865, 0.3507, 0.7148], ["Ta", 0.6779, 0.0608, 0.0255], ["O", 0.6268, 0.7681, 0.7877], ["O", 0.0298, 0.7314, 0.4661], ["Sc", 0.2507, 0.8665, 0.0309], ["O", 0.242, 0.2794, 0.9088], ["Ta", 0.9286, 0.0896, 0.4459], ["O", 0.8444, 0.1842, 0.5663], ["O", 0.1627, 0.8844, 0.3651], ["Sc", 0.3877, 0.297, 0.6522], ["Sc", 0.0599, 0.7681, 0.2679], ["Ta", 0.2216, 0.0688, 0.6262], ["O", 0.602, 0.5023, 0.7549], ["Sc", 0.5935, 0.7343, 0.4226], ["O", 0.6777, 0.6844, 0.0285], ["Ta", 0.6722, 0.511, 0.0849], ["O", 0.2992, 0.9578, 0.5236], ["Sc", 0.5293, 0.4281, 0.3915], ["O", 0.0703, 0.0818, 0.5405], ["O", 0.4917, 0.6686, 0.578], ["O", 0.4359, 0.4201, 0.5305], ["O", 0.7586, 0.758, 0.3599], ["O", 0.7048, 0.418, 0.9589], ["O", 0.4155, 0.2444, 0.0664], ["O", 0.0054, 0.259, 0.3974], ["O", 0.9017, 0.8203, 0.1781], ["O", 0.1383, 0.62, 0.2405], ["Sc", 0.1113, 0.3447, 0.5122], ["O", 0.6684, 0.8958, 0.1148], ["O", 0.0906, 0.1483, 0.1067], ["O", 0.5062, 0.5333, 0.0492], ["O", 0.5102, 0.0031, 0.968], ["O", 0.4059, 0.5649, 0.3209], ["O", 0.6622, 0.1894, 0.9022], ["Ta", 0.4339, 0.1999, 0.2305], ["Ta", 0.7091, 0.2576, 0.2743], ["Sc", 0.6672, 0.1642, 0.5293], ["Sc", 0.3717, 0.413, 0.9798], ["O", 0.7981, 0.5982, 0.6448], ["O", 0.8724, 0.0336, 0.7572], ["O", 0.0214, 0.2732, 0.8849], ["Ta", 0.3416, 0.8985, 0.3531], ["O", 0.7949, 0.5829, 0.186], ["Sc", 0.4071, 0.1376, 0.9104], ["Ta", 0.6315, 0.6467, 0.6697], ["O", 0.9332, 0.4647, 0.5035], ["O", 0.7119, 0.9444, 0.8942], ["O", 0.4131, 0.7565, 0.0111], ["O", 0.5775, 0.2603, 0.6568], ["O", 0.8355, 0.3091, 0.1951], ["O", 0.6148, 0.4048, 0.2183], ["O", 0.6108, 0.1573, 0.1616], ["Ta", 0.1377, 0.3903, 0.7991], ["Sc", 0.0013, 0.2474, 0.2235], ["O", 0.208, 0.4748, 0.4315], ["O", 0.885, 0.9349, 0.494], ["O", 0.3078, 0.7384, 0.4436], ["Sc", 0.9809, 0.9869, 0.1219], ["O", 0.3515, 0.0567, 0.2666], ["O", 0.4656, 0.3254, 0.8416], ["O", 0.3534, 0.1199, 0.7331], ["O", 0.3068, 0.5306, 0.1132], ["Sc", 0.1819, 0.6542, 0.8077], ["Ta", 0.1735, 0.7991, 0.5264], ["O", 0.1203, 0.0893, 0.7682], ["O", 0.8884, 0.8151, 0.7142], ["O", 0.658, 0.0208, 0.6358], ["O", 0.054, 0.5319, 0.7989], ["O", 0.2665, 0.5111, 0.8743], ["O", 0.2241, 0.666, 0.6347], ["Ta", 0.7927, 0.4478, 0.5598], ["O", 0.1434, 0.8906, 0.6619], ["O", 0.7571, 0.1225, 0.3701], ["Sc", 0.0245, 0.921, 0.7896], ["O", 0.246, 0.4077, 0.6711], ["Ta", 0.2277, 0.4828, 0.2626], ["O", 0.5763, 0.6889, 0.2339], ["O", 0.2547, 0.2159, 0.5424], ["O", 0.6515, 0.5519, 0.4867], ["O", 0.1205, 0.8729, 0.1359], ["O", 0.3416, 0.7986, 0.2116], ["Ta", 0.7471, 0.9152, 0.73], ["Sc", 0.3365, 0.5715, 0.5298], ["Ta", 0.4252, 0.6542, 0.1569], ["Sc", 0.9156, 0.2101, 0.7338], ["O", 0.9672, 0.0645, 0.2839], ["Sc", 0.5762, 0.8232, 0.9546], ["O", 0.0191, 0.0029, 0.947], ["O", 0.6941, 0.7946, 0.5776], ["O", 0.3572, 0.3331, 0.2788], ["O", 0.7098, 0.345, 0.4356], ["O", 0.5426, 0.2214, 0.3687], ["Sc", 0.8646, 0.7614, 0.5329], ["O", 0.8306, 0.0831, 0.0733], ["Ta", 0.6332, 0.333, 0.8049], ["O", 0.2678, 0.0426, 0.9731]]}, "run_times": ["r²SCAN and HSE06 on the channel's crystal in our DFT code (8 atoms): 46 s on 16 vCPUs (Intel Xeon).", "melt, quench and vibrations of the glass with PET-MAD, 6 runs (102 atoms): 1,487 to 1,581 s each on 4 vCPUs (AMD EPYC).", "r²SCAN relaxation of the glass in our DFT code, 6 runs (102 atoms): 207 to 460 s each on 16 vCPUs (AMD EPYC).", "levels of the glass in our DFT code, once with HSE06 and twice with dielectric-dependent PBE0, 6 runs (102 atoms): 228 to 411 s each on 16 vCPUs (AMD EPYC).", "melt and quench of the insulator on the channel with PET-MAD, 10 runs (226 atoms): 925 to 1,587 s each on 16 vCPUs (AMD EPYC, Intel Xeon).", "r²SCAN relaxation of the stack in our DFT code, 10 runs (226 atoms): 257 to 800 s each on 16 vCPUs (AMD EPYC, Intel Xeon)."]}